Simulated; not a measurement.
{"formula": "BiIn2TaO8", "space_group": "Cmmm", "property": "refractive index and optical absorption", "method": {"name": "r²SCAN by independent particles, moved to HSE06's gap, without excitons, local fields, phonons or spin–orbit coupling", "program": "dft", "known_error": "In our tests on 54 crystals with direct gaps over 1.2 eV, it missed the refractive index measured below the gap by 3% on average, while Abbe numbers were about a quarter too high, and absorption near the edge was often only half the measured."}, "notes": ["The onsets share the error of HSE06's gap. In our tests on 31 oxides and halides of Zn, Cd, Ga, In, Ge, Sn or Sb, HSE06's gap was nearly always narrower than the measured one, by 0.55 eV on average.", "The remaining notes are on the crystal's structure and ground state.", "The gap of an oxide of Zn, Cd, In or tetravalent Sn in r²SCAN is often half the real one."], "caution": "Some of these results are doubtful; see the notes after them.", "structure": {"cell": {"a": 6.755, "b": 6.977, "c": 6.535}, "sites": [["Bi", "2a", 0, 0, 0], ["In", "4l", 0, 0.5, 0.2572], ["Ta", "2d", 0, 0, 0.5], ["O", "4g", 0.3023, 0, 0], ["O", "4h", 0.2902, 0, 0.5], ["O", "8n", 0, 0.1867, 0.2633]], "relaxed_in": "r²SCAN", "starting_structure": "a calculated one from the Alexandria database"}, "values": {"refractive_index_at_long_wavelengths": 2.2, "electronic_permittivity": 4.85, "refractive_index_at_589_nm": 2.38, "refractive_index_at_589_nm_by_polarisation": {"along a": 2.47, "along b": 2.21, "along c": 2.45}, "birefringence_at_long_wavelengths": 0.254, "birefringence_at_589_nm": 0.26, "abbe_number": null, "onset_of_direct_absorption_at_1_per_μm_eV": 2.25, "onset_above_band_gap_eV": 0.58, "onset_of_direct_absorption_at_10_per_μm_eV": 3.08, "direct_absorption_at_589_nm_per_μm": 0.068, "efficiency_of_an_ideal_solar_cell_0.5_μm_thick_by_direct_absorption_percent": 12.5}, "ground_state": {"method": "r²SCAN", "program": "dft", "energy_above_hull_meV_per_atom": 69, "magnetic_order": "none"}, "notes_on_the_results": {"notes": ["Every transition is moved up by 1.00 eV, which makes the least direct gap 1.66 eV, as in HSE06. That is also its band gap.", "The transition across r²SCAN's least direct gap, at Γ, is forbidden or nearly so: its Kane energy 2|p|²/m is under 0.01 eV. The first transition at that point whose mean Kane energy is 1 eV or more lies 1.40 eV higher.", "Direct absorption that is under 1 per μm, but can still matter in a thick piece, begins at the least direct gap of 1.66 eV.", "Some polarisation reaches 1 per μm at 2.21 eV, and at 2.52 eV all of them do, a spread of 0.32 eV. By axis, it is first reached at 2.26 eV along a, 2.21 eV along b and 2.52 eV along c.", "Up to 9 eV, the mean ε₂, smoothed by 0.1 eV, has peaks of 2.6 at 3.5 eV and 7.1 at 6.8 eV.", "Light of 589 nm lies above the direct gap, so the index there is the real part of a complex one, which we haven't tested and which can change fast with the wavelength. The mean index rises by 0.1394 from 656 to 486 nm, for an Abbe number of 9.9, which doesn't count, since the crystal absorbs at or near those wavelengths.", "Sunlight (AM1.5G) offers 23.6 mA/cm² above the band gap of 1.66 eV, of which a film 500 nm thick on a mirror, with no reflection at its front, absorbs 10.1. With only the radiative loss of a perfect absorber with that gap, a film's efficiency would be 12.5%. That is as uncertain as the absorption near the edge.", "The shift exceeds the gap that it corrects, so the strength of the absorption near the edge is uncertain. If p, d or f levels of Bi form a band edge, spin–orbit coupling mixes them, which can brighten a weak or forbidden transition, though not one that parity forbids, and can shrink the spread between polarisations.", "Spin–orbit coupling, which is left out, widens the least direct gap by 0.05 eV, and may move the onsets by as much."]}, "run_times": {"this_property": ["HSE06 single point with band energies (12 atoms, 108 k-points, bands at 3 k-points): 23 s on 16 vCPUs (AMD EPYC).", "r²SCAN single point with independent-particle optics (12 atoms, 216 k-points, 91 bands, k·p interpolation between the k-points): 57 s on 4 vCPUs (AMD EPYC).", "r²SCAN single point with independent-particle optics (12 atoms, 216 k-points, 1 k-point for the optics, 21 empty bands): 17 s on 4 vCPUs (AMD EPYC).", "Together these used 11 vCPU-minutes."]}}